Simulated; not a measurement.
{"formula": "CsCuZrTe2S", "space_group": "Cmcm", "property": "refractive index and optical absorption", "method": {"name": "r²SCAN with spin–orbit coupling, by independent particles, with the shift that would give HSE06's gap without the coupling, and without excitons, local fields or phonons", "program": "dft"}, "notes": ["Optical spectrum by independent particles, in the DFT code with r²SCAN and spin–orbit coupling, on the structure that r²SCAN+rVV10 relaxed, without excitons, local fields or phonons. Each transition is smeared by 0.1 eV, which limits how well an onset is placed.", "The remaining notes are on the crystal's structure and ground state.", "r²SCAN+rVV10 puts Cu's and Ag's filled d levels too high, so such a compound's gap is typically 0.6 to 1.1 eV too narrow, and can close."], "caution": "Some of these results are doubtful; see the notes after them.", "values": {"refractive_index_at_589_nm": null, "onset_of_direct_absorption_at_1_per_μm_eV": null}, "structure": {"cell": {"a": 4.011, "b": 16.628, "c": 10.243}, "sites": [["Cs", "4c", 0, 0.2726, 0.25], ["Cu", "4c", 0, 0.5254, 0.25], ["Zr", "4a", 0, 0, 0], ["Te", "8f", 0, 0.3782, 0.5532], ["S", "4c", 0, 0.9537, 0.25]], "relaxed_in": "r²SCAN+rVV10", "starting_structure": "a calculated one from the Open Quantum Materials Database"}, "ground_state": {"method": "r²SCAN+rVV10", "program": "dft", "energy_above_hull_meV_per_atom": 28, "magnetic_order": "none"}, "notes_on_the_results": {"notes": ["Since the unshifted direct gap with the coupling is so narrow, none of the figures in these notes is given as a value.", "Every transition is moved up by 0.36 eV, which without the coupling would make the least direct gap 0.44 eV, as in HSE06. The coupling narrows r²SCAN's least direct gap by 0.08 eV, to 0.01 eV, which the shift makes 0.36 eV. It narrows r²SCAN's band gap by 0.08 eV, and the same change turns the 0.44 eV in HSE06 into 0.36 eV.", "Averaged over polarisations, absorption reaches 1 per μm (10⁴ cm⁻¹) at 0.36 eV, which is at the band gap of 0.36 eV, and 10 per μm at 0.36 eV. At 589 nm (2.10 eV) it is 18 per μm.", "Some polarisation reaches 1 per μm at 0.36 eV, and at 1.31 eV all of them do, a spread of 0.95 eV. By axis, it is first reached at 0.36 eV along a, 0.36 eV along b and 1.31 eV along c.", "Up to 7 eV, the mean ε₂, smoothed by 0.1 eV, has peaks of 12 at 2.6 eV and 7.3 at 5.2 eV.", "With the ions held, the mean permittivity is 150.31 in the static limit, for a long-wave index of 12.26 and a birefringence of 17.538. At 589 nm the mean refractive index is 2.73 (1.35 along a, 3.29 along b and 4.10 along c), with a birefringence of 2.750. That photon's energy lies above the direct gap, so the index there is the real part of a complex one, and can change fast with the wavelength. The mean index rises by 0.7626 from 656 to 486 nm, for an Abbe number of 2.3, which doesn't count, since the crystal absorbs at or near those wavelengths.", "Sunlight (AM1.5G) offers 67.4 mA/cm² above the band gap of 0.36 eV, of which a film 500 nm thick on a mirror, with no reflection at its front, absorbs 67.4. With only the radiative loss of a perfect absorber with that gap, the film's efficiency would be 7.9%.", "Without the coupling, by the same functional and shift, absorption would reach 1 per μm at 0.44 eV, which is at its band gap of 0.44 eV; the spread between polarisations would be 0.90 eV; at 589 nm the absorption would be 15 per μm and the index 3.37; the film's efficiency would be 11.7%.", "The shift exceeds the unshifted direct gap with the coupling, so the strength of the absorption near the edge is uncertain. With the coupling the unshifted direct gap is under 0.15 eV. In this sum one k-point at so narrow a gap stands for its whole cell of the mesh, or is missed, so the absorption near the edge and the permittivity can be out several times over.", "The remaining notes are on the crystal's structure and ground state.", "Spin–orbit coupling takes the ground state's density of states at the Fermi level from 0.00 to 0.02 per eV per atom."], "on_the_method": {"known_error": "Our tests don't cover a spectrum that fails its checks."}}, "run_times": {"this_property": ["r²SCAN single point (12 atoms, 48 k-points): 21 s on 4 vCPUs (Intel Xeon).", "r²SCAN single point (12 atoms, 270 k-points): 16 s on 16 vCPUs (Intel Xeon).", "r²SCAN single point with band energies (12 atoms, 144 k-points, bands at 133 k-points): 10 s on 16 vCPUs (AMD EPYC).", "r²SCAN single point with band energies (12 atoms, 144 k-points, bands at 9 k-points): 52 s on 4 vCPUs (Intel Xeon).", "HSE06 single point with band energies, 2 runs (12 atoms, 60 k-points): 53 s (bands at 4 k-points) and 63 s (bands at 5 k-points) on 16 vCPUs (Intel Xeon).", "HSE06 single point (12 atoms, 60 k-points): 38 s on 16 vCPUs (Intel Xeon).", "r²SCAN+SOC single point with band energies (12 atoms, 80 k-points, with a search for the band edges over many further k-points): 29 s on 16 vCPUs (Intel Xeon).", "r²SCAN+SOC ground state and band symmetries (12 atoms, 256 k-points): 1.8 min on 16 vCPUs (AMD EPYC).", "r²SCAN+SOC single point with independent-particle optics (12 atoms, 270 k-points, 2,160-point k-mesh for the optics, 298 bands): 26 min on 16 vCPUs (Intel Xeon).", "r²SCAN single point with independent-particle optics, 2 runs (12 atoms, 270 k-points, 149 bands): 51 s (k·p interpolation between the k-points) and 83 s (2,160-point k-mesh for the optics) on 16 vCPUs (Intel Xeon).", "Together these used 9.1 vCPU-hours."]}}